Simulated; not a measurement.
{"formula": "CdSe", "space_group": "F-43m", "property": "relaxed structure and ground state", "method": {"name": "BLYP", "program": "dft", "in_general": "The crystal is relaxed with density functional theory in a plane-wave PAW code, using BLYP, a GGA functional, with spin. DFT starts from a learned potential's guess (PET-MAD or PET-OMat) where that lies near the starting structure, and from the starting structure too where the guess goes far. A few collinear magnetic orders are tried wherever a moment survives, and the relaxation keeps the starting symmetry unless such an order lowers it. All this is at 0 K, for perfectly ordered crystals, without zero-point energy, spin–orbit coupling, a Hubbard U or long-range dispersion forces."}, "structure": {"cell": {"a": 6.318}, "sites": [["Cd", "4a", 0, 0, 0], ["Se", "4c", 0.25, 0.25, 0.25]], "relaxed_in": "BLYP", "starting_structure": "a calculated one from the Materials Project", "before_relaxation": {"space_group": "F-43m", "cell": {"a": 6.141}, "sites": [["Cd", "4a", 0, 0, 0], ["Se", "4c", 0.25, 0.25, 0.25]]}}, "values": {"volume_Å3_per_atom": 31.53, "density_g_per_cm3": 5.04, "formation_energy_eV_per_atom": -0.685, "band_gap_eV": 0.28, "least_direct_gap_eV": 0.28, "magnetic_order": "none"}, "notes_on_the_results": {"notes": ["Relaxed CdSe: space group F-43m, 2 atoms in the primitive cell, 31.53 Å³ per atom, 5.04 g/cm³", "Neighbours: Cd has 4 Se at 2.74 Å [CdSe₄ tetrahedron]. Se has 4 Cd at 2.74 Å.", "Formation energy: −0.685 eV per atom, from hcp Cd (space group P6_3/mmc) and trigonal Se (space group P3_121).", "Magnetism: no moments survive from a start with parallel spins.", "Band gap (BLYP): 0.28 eV, direct, at Γ."]}, "run_times": {"this_calculation": ["BLYP single point, 5 runs (2 atoms): from 3 s (6×6×6 k-mesh, spin-polarised, light settings) to 4 s (9×9×9 k-mesh) on 4 vCPUs (AMD EPYC), summing to 18 s.", "BLYP relaxation (2 atoms, 7×7×7 k-mesh, 5 steps): 5 s on 4 vCPUs (AMD EPYC).", "BLYP single point with band energies, 3 runs (2 atoms, 7×7×7 k-mesh): from 3 s (bands at 2 k-points) to 4 s (bands at 72 k-points) on 4 vCPUs (AMD EPYC), summing to 10 s.", "Together these used 2.2 vCPU-minutes."]}}